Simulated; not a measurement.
{"formula": "La3BO3N2", "space_group": "Pnma", "property": "effective masses", "method": {"name": "r²SCAN without spin–orbit coupling or phonons, as the bare bands' conductivity masses, averaged over each edge's carriers at 300 K", "program": "The DFT code and BoltzTraP2 26.3.1", "known_error": "In our tests against HSE06 with spin–orbit coupling, r²SCAN's mean masses were 8% off for the electrons of 12 semiconductors and 13% off for the holes of nine, which were mostly too light."}, "notes": ["A carrier's mass is the harmonic mean over directions.", "The distance to the next band is the least at one k-point, among the states within 0.1 eV of the edge.", "The remaining notes are on the crystal's structure and ground state.", "The gap in r²SCAN is typically 20 to 30% too narrow, by our tests."], "values": {"electron_mass_mₑ": 0.66, "electron_masses_by_direction_mₑ": {"along b": 0.5, "along a": 0.7, "along c": 0.9}, "electron_density_of_states_mass_mₑ": 0.67, "effective_density_of_conduction_states_at_300_K_per_cm3": 1.4e+19, "conduction_bottom_at": "Γ", "distance_to_the_next_conduction_band_eV": 0.51, "hole_mass_mₑ": 1.9, "hole_masses_by_direction_mₑ": {"along c": 1.3, "along b": 2.0, "along a": 3.1}, "hole_density_of_states_mass_mₑ": 1.8, "effective_density_of_valence_states_at_300_K_per_cm3": 5.9e+19, "valence_top_at": "Γ", "distance_to_the_next_valence_band_eV": 0.0}, "structure": {"cell": {"a": 12.721, "b": 3.706, "c": 11.029}, "sites": [["La", "4c", 0.1146, 0.25, 0.1101], ["La", "4c", 0.1275, 0.25, 0.7253], ["La", "4c", 0.3844, 0.25, 0.9172], ["B", "4c", 0.2902, 0.25, 0.4181], ["O", "4c", 0.4032, 0.25, 0.4211], ["O", "4c", 0.4464, 0.25, 0.7102], ["O", "4c", 0.4668, 0.25, 0.1102], ["N", "4c", 0.2329, 0.25, 0.5319], ["N", "4c", 0.2384, 0.25, 0.3002]], "relaxed_in": "r²SCAN", "starting_structure": "a calculated one from the Materials Project"}, "ground_state": {"method": "r²SCAN", "program": "dft", "energy_above_hull_meV_per_atom": 7, "magnetic_order": "none"}, "run_times": {"this_property": ["r²SCAN single point with band energies, 6 runs (36 atoms, 20 k-points): from 17 s (bands at 30 k-points) to 60 s (bands at 320 k-points) on 16 vCPUs (AMD EPYC), summing to 4.1 min.", "BoltzTraP2, band interpolation and Boltzmann transport (36 atoms, 6 bands, 367 irreducible k-points): 12 s on 4 vCPUs (Intel Xeon).", "Together these used 66 vCPU-minutes."]}}